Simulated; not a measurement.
{"formula": "Sc5MgCo4", "space_group": "P4/mmm", "property": "orbital make-up of the electronic states", "method": {"name": "r²SCAN, with Löwdin's projections of the states", "program": "our DFT code", "known_error": "In our tests on 61 crystals, our DFT code and VASP agreed within 0.05 eV on a centre and 1 point on a share nine times in ten, but another choice of orbitals often changes a share by 10 to 60% of itself, and typically moves a centre by 0.1 eV, or by 0.3 for an early metal's d and 0.7 for a metal's p."}, "notes": ["Our DFT code projects the states on free atoms' orbitals, made orthogonal by Löwdin's method, and our own script averages over energy, so counts and shares are approximate.", "A shell's centre is the mean energy of the middle 80% of its filled states, over all its element's atoms, and its marks are the means around their 10% and 90% points. Its count includes its share of the bonds, so a formally empty shell has one too.", "Energies are from the Fermi level, and states are counted down to −12 eV, or −17 for Sc 3d. A shell may have gaps between its marks, so its centre is a mean and needn't be a level. Weight in a distant band can pull a mark far out, and the centre too.", "Densities of states are of both spins, and are converged to about 5%, except beside narrow peaks and in dips. Those at the Fermi level are averaged over about 0.1 eV, so beside a steep edge they take in its tail.", "The d shell of Sc is wide enough to take in part of the neighbours' states, so its weight in the filled states and at the Fermi level can be too high.", "The remaining notes are on the crystal's structure and ground state.", "r²SCAN puts the magnetic metals Cr, Fe and Co too low in energy beside many of their compounds, so one that has been made can seem unstable, most of all where that element is among its competing phases.", "r²SCAN can give a metal moments that are too large, or that the real one lacks, and can choose the wrong order."], "caution": "Some of these results are doubtful; see the notes after them.", "values": {"filled_shells": {"Sc 3d": {"electrons_per_atom": 2.0, "centre_eV": -1.58, "lower_mark_eV": -3.2, "upper_mark_eV": -0.4}, "Co 3d": {"electrons_per_atom": 7.9, "centre_eV": -1.71, "lower_mark_eV": -2.8, "upper_mark_eV": -0.7}}, "states_at_the_fermi_level_per_eV_per_atom": 0.37, "mean_states_per_eV_per_atom_in_ranges_from_the_fermi_level": {"−1.5 to 0 eV": 1.37, "−0.3 to 0 eV": 0.44, "0 to 0.3 eV": 0.33, "0 to 1.5 eV": 0.51}, "shares_at_the_fermi_level_percent": {"Sc 3d": 43, "Co 3d": 16, "the rest": 41}, "states_at_the_fermi_level_per_eV_per_atom_of_its_element": {"Sc 3d": 0.32, "Co 3d": 0.15}}, "structure": {"cell": {"a": 3.155, "c": 17.307}, "sites": [["Sc", "1a", 0, 0, 0], ["Sc", "2g", 0, 0, 0.1806], ["Sc", "2g", 0, 0, 0.3601], ["Mg", "1d", 0.5, 0.5, 0.5], ["Co", "2h", 0.5, 0.5, 0.0912], ["Co", "2h", 0.5, 0.5, 0.2761]], "relaxed_in": "r²SCAN", "starting_structure": "a calculated one, made by putting other elements into a structure from the Materials Project or the Crystallography Open Database and relaxing it with the learned potential PET-OMat"}, "ground_state": {"method": "r²SCAN", "program": "our DFT code", "energy_above_hull_meV_per_atom": 3, "magnetic_order": "ferromagnetic"}, "notes_on_the_results": {"notes": ["Within 1.5 eV of the Fermi level the density of states, per eV and atom and averaged over about 0.1 eV, is highest (2.10) at −1.40 eV. It stays above half of that from −2.83 to −0.48 eV, which reaches beyond those 1.5 eV. Within 1.5 eV of the Fermi level it is lowest (0.28) at +0.35 eV.", "The rest of the states lies in shells that aren't named, such as most elements' outer s, or in no orbital, as between the atoms. At the Fermi level it is so large that the named shells are a poor description. Most metals' empty p shells aren't projected on, so their neighbours' counts and shares take in part of that weight."]}, "run_times": {"this_property": ["Our DFT code, r²SCAN single point with density of states (10 atoms, 363 k-points, 1,764-point k-mesh for the density of states, spin-polarised): 38 s on 16 vCPUs (AMD EPYC)."]}}